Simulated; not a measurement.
{"formula": "C11H11NO5", "space_group": "P-1", "property": "Bader charges", "method": {"name": "r²SCAN+rVV10, with Bader's analysis of the density", "program": "our DFT code", "known_error": "In our tests on over 100 crystals, our DFT code's and VASP's mean charges of an element differed by 0.01 e in the median, and by about 0.3 e at most, in perchlorates, where our DFT code's match a calculation with all the electrons."}, "notes": ["Sites are numbered by element in the order of the structure's list, and are given only where an element's atoms differ by 0.05 e or more.", "A Bader charge is not an oxidation state: in a salt it's usually smaller, and in an alloy it also counts how the atoms share the space.", "Our own script averages the atoms' charges, and gives any maximum of the density on a bond between two like atoms of a non-metal or metalloid to those atoms.", "The remaining notes are on the crystal's structure and ground state.", "In a crystal of molecules, the gap in r²SCAN+rVV10 was typically 35 to 45% narrower than by G₀W₀ in our tests."], "structure": {"cell": {"a": 6.53, "b": 8.538, "c": 9.82, "alpha": 97.98, "beta": 96.06, "gamma": 111.16}, "sites": [["C", "2i", 0.0442, 0.3573, 0.0601], ["C", "2i", 0.0917, 0.955, 0.2396], ["C", "2i", 0.1077, 0.0403, 0.7996], ["C", "2i", 0.1301, 0.9007, 0.8664], ["C", "2i", 0.2142, 0.3743, 0.482], ["C", "2i", 0.2315, 0.2556, 0.5606], ["C", "2i", 0.275, 0.5428, 0.5496], ["C", "2i", 0.3083, 0.3039, 0.7044], ["C", "2i", 0.3316, 0.1726, 0.7857], ["C", "2i", 0.3508, 0.594, 0.6922], ["C", "2i", 0.3661, 0.4735, 0.7694], ["H", "2i", 0.0519, 0.5847, 0.8821], ["H", "2i", 0.0374, 0.6908, 0.0484], ["H", "2i", 0.1116, 0.8545, 0.2893], ["H", "2i", 0.1596, 0.3392, 0.3702], ["H", "2i", 0.2135, 0.4483, 0.068], ["H", "2i", 0.1891, 0.1241, 0.5095], ["H", "2i", 0.2416, 0.0532, 0.222], ["H", "2i", 0.396, 0.7258, 0.7416], ["H", "2i", 0.4192, 0.1037, 0.7282], ["H", "2i", 0.426, 0.5128, 0.8805], ["H", "2i", 0.4885, 0.8219, 0.0397], ["O", "2i", 0.0628, 0.2185, 0.1219], ["O", "2i", 0.199, 0.6244, 0.3421], ["O", "2i", 0.3107, 0.8951, 0.9053], ["O", "2i", 0.324, 0.8199, 0.5295], ["O", "2i", 0.4597, 0.2574, 0.9195], ["N", "2i", 0.2652, 0.671, 0.4685]], "relaxed_in": "r²SCAN+rVV10", "starting_structure": "a measured one from the Crystallography Open Database"}, "values": {"mean_charges_e": {"C": 0.24, "H": 0.14, "O": -0.91, "N": 0.35}, "charges_of_unlike_sites_e": {"C1": 0.41, "C2": -0.07, "C3": -0.04, "C4": 1.62, "C5": 0.0, "C6": -0.02, "C7": 0.22, "C8": -0.02, "C9": 0.57, "C10": 0.0, "C11": 0.0, "H1": 0.07, "H2": 0.06, "H3": 0.12, "H4": 0.11, "H5": 0.09, "H6": 0.07, "H7": 0.09, "H8": 0.13, "H9": 0.07, "H10": 0.11, "H11": 0.63, "O1": -1.16, "O2": -0.5, "O3": -1.23, "O4": -0.5, "O5": -1.16}, "mean_basin_volumes_Å3": {"C": 9.3, "H": 5.5, "O": 15.9, "N": 6.7}}, "ground_state": {"method": "r²SCAN+rVV10", "program": "our DFT code", "energy_above_hull_meV_per_atom": 356, "magnetic_order": "none"}, "notes_on_the_results": {"notes": ["The remaining notes are on the crystal's structure and ground state.", "Its volume ends 10% smaller and its cell's c ends 6% shorter than in the measured structure from which it began. The calculation leaves out thermal and zero-point expansion."]}, "run_times": {"this_property": ["Our DFT code, r²SCAN+rVV10 single point with Bader charges (56 atoms, 80 k-points): 45 s on 16 vCPUs (Intel Xeon)."]}}